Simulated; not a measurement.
{"formula": "Sc2Ni2Pd", "space_group": "P4/mbm", "property": "Bader charges", "method": {"name": "r²SCAN, with Bader's analysis of the density", "program": "our DFT code", "known_error": "In our tests on over 100 crystals, our DFT code's and VASP's mean charges of an element differed by 0.01 e in the median, and by about 0.3 e at most, in perchlorates, where our DFT code's match a calculation with all the electrons."}, "notes": ["A Bader charge is not an oxidation state: in a salt it's usually smaller, and in an alloy it also counts how the atoms share the space.", "Our own script averages the atoms' charges, and gives any maximum of the density on a bond between two like atoms of a non-metal or metalloid to those atoms.", "Electrons between the atoms, as in an electride, count as an atom's unless the density has a maximum there."], "values": {"mean_charges_e": {"Sc": 1.57, "Ni": -1.04, "Pd": -1.06}, "mean_basin_volumes_Å3": {"Sc": 10.6, "Ni": 17.2, "Pd": 22.5}}, "structure": {"cell": {"a": 6.817, "c": 3.356}, "sites": [["Sc", "4g", 0.1794, 0.6794, 0], ["Ni", "4h", 0.3791, 0.8791, 0.5], ["Pd", "2b", 0, 0, 0.5]], "relaxed_in": "r²SCAN", "starting_structure": "a calculated one from the Alexandria database"}, "ground_state": {"method": "r²SCAN", "program": "our DFT code", "energy_above_hull_meV_per_atom": 94, "magnetic_order": "none"}, "run_times": {"this_property": ["Our DFT code, r²SCAN single point with Bader charges (10 atoms, 550 k-points): 53 s on 4 vCPUs (Intel Xeon)."]}}